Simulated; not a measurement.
{"formula": "BaMgAsF", "space_group": "P4/nmm", "property": "doping limits", "method": {"name": "r²SCAN supercells of the charged native defects, at one k-point, corrected for their size, and set against HSE06's band edges", "program": "VASP 6.6.1, with our DFT code for the band edges and the permittivity, and pydefect 0.10.1 for the correction", "known_error": "Where two crystals' limits differed by 0.75 eV or more, the one with the lower value had reached the higher measured carrier density in 26 of 26 p-type pairs, mostly against three oxides, and 36 of 47 n-type ones, and in wide gaps the limits can be too hopeful by 0.7 eV or more."}, "notes": ["The limits are from vacancies of Ba, Mg, As and F; interstitial Ba, Mg, As and F; the antisites F on As, F on Ba, F on Mg, As on Ba, As on Mg, Ba on F, Ba on As, Mg on F, Mg on As and As on F. Net charges are in brackets, with any spin. With its electrons paired, each is taken at its usual charges, or, if it has none, at growing charges of both signs, up to one that is too great for it, and beyond 4 only as far as its ions' full charges lead. Unpaired electrons are tried where one of those states has a level for them. A listed state needn't be the defect's stable one anywhere in the gap, and at a high charge may include carriers that the host traps beside it. The supercell has 48 atoms, and its images lie 9.8 Å apart. There, at one mean-value k-point, away from Γ, VASP relaxed 147 defect structures with PBEsol, and then, with r²SCAN, each defect's best at each charge that it held. A relaxation stops, often at its first step in the second functional, once it is predicted to gain under 4 meV more in the first or 8 meV in the second, and that gain is counted. One that runs out of steps may have up to 50 meV left. The size correction (after Kumagai and Oba) uses a static permittivity of 13.1 to 13.7 by axis.", "A limit is the Fermi level at which the first of these native defects costs nothing, and says nothing of whether a dopant dissolves or is shallow. The growth may be as rich in F as the element is at 0 K, and isn't limited by the hot gas.", "The remaining notes are on the crystal's structure and ground state.", "The gap in r²SCAN is typically 20 to 30% too narrow, by our tests."], "values": {"host_band_gap_eV": 2.2, "p_type_limit_above_valence_band_eV": null, "n_type_limit_below_conduction_band_eV": -0.25, "growth_for_these_limits": "the best for each doping"}, "structure": {"origin_choice": 2, "cell": {"a": 4.397, "c": 9.608}, "sites": [["Ba", "2c", 0.25, 0.25, 0.346], ["Mg", "2a", 0.75, 0.25, 0], ["As", "2c", 0.25, 0.25, 0.8401], ["F", "2b", 0.75, 0.25, 0.5]], "relaxed_in": "r²SCAN", "starting_structure": "a calculated one, made by putting other elements into a structure from the Materials Project or the Crystallography Open Database and relaxing it with the learned potential PET-OMat"}, "ground_state": {"method": "r²SCAN", "program": "our DFT code", "energy_above_hull_meV_per_atom": 0, "magnetic_order": "none"}, "notes_on_the_results": {"notes": ["Aligned by the mean electrostatic potential, HSE06's valence-band top lies 0.24 eV below r²SCAN's, and its conduction-band bottom 0.02 eV above r²SCAN's, whose gap is 1.93 eV with the supercell's settings. The chemical potentials are bounded by the crystal's competing phases, calculated in our DFT code with r²SCAN at 0 K. Any lower form of its own formula is ignored.", "p-type limit: not settled, since a calculation gave no energy for interstitial F (+), which might pin first. The structures that did settle put it at 0.16 eV or more, counted from the valence-band top into the gap. With the Fermi level at that value, the F vacancy (+) costs nothing. This is with chemical potentials, counted from the elements at 0 K, of −2.61 eV for Ba, −1.50 eV for Mg, −0.17 eV for As and −5.01 eV for F, in equilibrium with solid BaAs₃ from the Materials Project, solid Ba₂Mg₃F₁₀ from the Materials Project and solid Ba₂Mg₇F₁₈ (structure by analogy).", "In that growth, with the Fermi level at the valence-band top, the formation energies, in the order in which the donors would pin it, are −0.16 eV for the F vacancy (+), 0.01 eV for As on Mg (3+), 0.02 eV for interstitial Mg (2+), 0.07 eV for As on Mg (2+, spin 1/2), 0.71 eV for Mg on F (3+), 0.88 eV for F on As (2+), 0.46 eV for As on Mg (+), 1.64 eV for the As vacancy (3+), 2.02 eV for interstitial As (3+), 1.60 eV for the As vacancy (2+, spin 1/2), 1.66 eV for Mg on F (2+, spin 1/2), 2.68 eV for Ba on F (3+), 4.90 eV for Ba on As (5+), 4.31 eV for Ba on As (4+, spin 1/2), 2.21 eV for interstitial As (2+, spin 1/2), 4.33 eV for Ba on As (3+), 4.34 eV for Mg on As (3+), 3.47 eV for interstitial Ba (2+), 4.29 eV for Ba on F (2+, spin 1/2), 2.15 eV for the As vacancy (+), 2.23 eV for F on As (+, spin 1/2), 4.58 eV for Mg on As (2+, spin 1/2), 2.59 eV for interstitial As (+), 5.32 eV for Ba on As (2+, spin 1/2), 3.43 eV for Mg on F (+), 3.56 eV for As on Ba (+), 5.35 eV for Mg on As (+, spin 1), 6.44 eV for Ba on F (+) and 6.68 eV for Ba on As (+, spin 1). Where a defect costs more at a greater charge, by these energies it never takes that charge with the Fermi level in the gap. Around the F vacancy (+), its 4 nearest Ba (at first 2.65 Å away) move about 0.2 Å outwards, and its 4 nearest F (at first 3.11 Å away) move about 0.15 Å inwards.", "n-type limit: −0.25 eV, counted from the conduction-band bottom into the gap, and so inside the band. Only with the Fermi level there would the Mg vacancy (2−) cost nothing. By HSE06's edges that is too near the edge to tell whether n-type doping is hindered. This is in the growth that favours n-type doping most, with chemical potentials, counted from the elements at 0 K, of −0.68 eV for Ba, 0.00 eV for Mg, −2.55 eV for As and −6.07 eV for F, in equilibrium with elemental Mg, solid BaMg₂As₂ from the Materials Project and solid BaMg₁₁ from Alexandria.", "In that growth, with the Fermi level at the conduction-band bottom, the formation energies, in the order in which the acceptors would pin it, are 0.51 eV for the Mg vacancy (2−), 2.07 eV for F on Mg (3−), 2.99 eV for Mg on As (3−), 2.12 eV for the Ba vacancy (2−), 2.37 eV for the As vacancy (2−, spin 3/2), 3.57 eV for the As vacancy (3−), 2.45 eV for Mg on As (2−, spin 1/2), 1.26 eV for the F vacancy (−), 4.10 eV for F on Ba (3−), 1.39 eV for interstitial F (−), 8.69 eV for As on Ba (5−), 3.59 eV for F on Mg (2−, spin 1/2), 1.84 eV for the As vacancy (−, spin 1), 7.62 eV for As on Ba (4−, spin 1/2), 4.00 eV for As on F (2−), 6.29 eV for As on Ba (3−), 2.30 eV for Mg on As (−, spin 1), 5.24 eV for Ba on As (2−, spin 1/2), 6.49 eV for As on Ba (2−, spin 1/2), 4.27 eV for As on F (−, spin 1/2), 4.62 eV for Ba on As (−), 4.63 eV for interstitial As (−), 5.19 eV for F on Mg (−), 6.34 eV for Ba on F (−) and 6.89 eV for As on Ba (−). Where a defect costs more at a greater charge, by these energies it never takes that charge with the Fermi level in the gap. For F on Ba (−) there is only a rough estimate from PBEsol, by which it would pin the Fermi level later. Around the Mg vacancy (2−), its 4 nearest As (at first 2.68 Å away) move about 0.15 Å outwards, and its 4 nearest Mg (at first 3.11 Å away) move about 0.2 Å inwards.", "F on Ba (+), F on Mg (+), As on Ba (3+), As on Ba (2+), Mg on As (5+), Mg on As (4+) and the Mg vacancy (−) are left out, since each doesn't hold that charge here, and takes electrons from the valence band or from distant atoms. Interstitial As (3−), interstitial As (2−), Ba on F (3−), Ba on F (2−), Ba on As (3−) and Mg on F (−) are left out, since each doesn't hold that charge here, and gives electrons to the conduction band or to distant atoms. Whether a defect holds a charge was tested only in PBEsol or r²SCAN, so a state that is left out might be held with the Fermi level between r²SCAN's band edge and HSE06's. A hole or an electron in a wide orbital that is made of a band's own states is taken to move with that band's edge from r²SCAN to HSE06. The formation energies above include that change, which is 0.05 eV for Ba on F (+), 0.05 eV for the F vacancy (−), 0.05 eV for the As vacancy (3−), 0.24 eV for F on Mg (2−, spin 1/2), 0.05 eV for Ba on F (−) and 0.02 eV for Ba on As (2−, spin 1/2)."]}, "run_times": {"this_property": ["Our DFT code, r²SCAN single point (8 atoms, 64 k-points): 8 s on 4 vCPUs (AMD EPYC).", "Our DFT code, HSE06 single point (8 atoms, 64 k-points): 23 s on 16 vCPUs (AMD EPYC).", "Our DFT code, r²SCAN single point with band energies (8 atoms, 147 k-points, bands at 4 k-points): 8 s on 4 vCPUs (AMD EPYC).", "Our DFT code, r²SCAN DFPT Γ-point phonons, permittivity and Born charges with their ground state (8 atoms, 72 k-points, further k-points of its own for the field's response): 32 s on 16 vCPUs (AMD EPYC).", "pydefect, finite-size charge corrections, 207 runs: 2 to 5 s each on 4 vCPUs, summing to 9.9 min.", "Its runs, timed or not, include those on the perfect crystal, and any on an element, but not those behind its hull of competing phases."]}}